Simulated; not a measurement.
{"formula": "Sc6Cu2Sn", "space_group": "Immm", "property": "magnetic ordering temperature, exchange couplings and magnons", "method": {"name": "r²SCAN linear response, with a classical Monte Carlo", "program": "The DFT code and UppASD 6.0.2"}, "notes": ["The spins are turned slightly, with all the electrons free to relax, and the energy is mapped on E = −Σ J e·e over pairs of unit vectors, so a positive J favours parallel spins.", "The response is on a k-mesh of 256 points, with 192 empty bands and a smearing of 0.1 eV.", "The model leaves out anisotropy, which can hold a collinear order against a small gain.", "The Curie–Weiss temperature is much rougher than an ordering temperature, and can have the wrong sign where couplings compete.", "A coupling's neighbours are the number of such pairs that an atom of its first site has, on average.", "An element's sites are numbered as they come in the structure.", "The values leave out spin–orbit coupling."], "caution": "Some of these results are doubtful; see the notes after them.", "values": {"curie_temperature_K": null, "mean_field_temperature_K": null, "curie_weiss_temperature_K": 7.0, "model_keeps_the_order": false, "magnon_bandwidth_meV": null, "mean_spins_with_what_they_induce_μB": {"Sc1": 0.1, "Sc2": 0.09, "Sc3": 0.03}, "chief_couplings": [{"pair": "Sc1–Sc2", "distance_Å": 3.21, "neighbours": 2, "spins": "parallel", "J_meV": 0.24}, {"pair": "Sc1–Sc2", "distance_Å": 3.36, "neighbours": 2, "spins": "parallel", "J_meV": 0.24}, {"pair": "Sc1–Sc2", "distance_Å": 5.07, "neighbours": 2, "spins": "parallel", "J_meV": 0.32}, {"pair": "Sc1–Sc3", "distance_Å": 3.3, "neighbours": 2, "spins": "opposed", "J_meV": 0.07}, {"pair": "Sc1–Sc3", "distance_Å": 3.39, "neighbours": 2, "spins": "opposed", "J_meV": -0.08}, {"pair": "Sc3–Sc3", "distance_Å": 3.39, "neighbours": 1, "spins": "parallel", "J_meV": -0.01}, {"pair": "Sc2–Sc3", "distance_Å": 3.4, "neighbours": 2, "spins": "opposed", "J_meV": 0.02}, {"pair": "Sc2–Sc2", "distance_Å": 3.56, "neighbours": 1, "spins": "parallel", "J_meV": 0.3}, {"pair": "Sc1–Sc1", "distance_Å": 4.46, "neighbours": 1, "spins": "parallel", "J_meV": 0.5}, {"pair": "Sc1–Sc1", "distance_Å": 5.25, "neighbours": 1, "spins": "parallel", "J_meV": 0.32}]}, "structure": {"cell": {"a": 8.864, "b": 9.052, "c": 9.535}, "sites": [["Sc", "8l", 0, 0.2902, 0.2339], ["Sc", "8m", 0.2008, 0, 0.1808], ["Sc", "8n", 0.287, 0.3129, 0], ["Cu", "4g", 0, 0.1432, 0], ["Cu", "4i", 0, 0, 0.3758], ["Sn", "2b", 0, 0.5, 0.5], ["Sn", "2d", 0.5, 0, 0.5]], "relaxed_in": "r²SCAN", "starting_structure": "a calculated one from the Alexandria database"}, "ground_state": {"method": "r²SCAN", "program": "dft", "energy_above_hull_meV_per_atom": 48, "magnetic_order": "ferromagnetic", "kind_of_order_is_decided_in_this_method": false}, "notes_on_the_results": {"notes": ["No d or f shell in it has a moment of over 0.25 μB, so the model takes the atoms with the largest moments for its spins. Such moments needn't act as rigid spins, so its temperatures may be far off.", "In this calculation it is a metal.", "All of one atom's couplings add up to: Sc1 +2.36, Sc2 +1.59, Sc3 +0.13 meV. In such a sum each counts as positive where it favours this order. The model fades them out between 7 and 14 Å, and each sum is of the faded ones, though the chief couplings are given whole. In the model, parallel spins lie 0.09 meV per spin above this order, with the structure held.", "Cooled in UppASD, the model ends in a spiral or canted state, 0.31 meV per spin below this order. That gain is 31.0% of the cooled state's energy. In that state the Sc1–Sc2 pairs at 3.36 Å that are parallel in this order have a mean cosine of +0.16, and the Sc1–Sc2 pairs at 6.42 Å that are parallel in this order have a mean cosine of −0.99.", "In a classical Monte Carlo (UppASD) the cooled state orders at 6.3 K, against 11 K in mean field. Since that state isn't the collinear order that was calculated, neither of its temperatures is given as a value. Couplings from small turns may not hold so far from the calculated order, so they suggest only that turning some spins would lower it. Moments this small change their size as they turn, which the model leaves out, so the temperatures may be wrong by a factor of two or more. In a ferrimagnet the Curie–Weiss temperature describes only the susceptibility far above the transition, and says little about the transition itself.", "The remaining notes are on the crystal's structure and ground state.", "The magnetic order is undecided, since the lowest states are too close to rank with confidence. DFT often gives a metal weak moments that the real one lacks, so this one's may not be real."]}, "run_times": {"this_property": ["r²SCAN single point (18 atoms, 45 k-points, spin-polarised, light settings): 96 s on 4 vCPUs (Intel Xeon).", "r²SCAN single point with exchange couplings (18 atoms, 256 k-points, spin-polarised): 4.7 h on 16 vCPUs (Intel Xeon).", "UppASD, classical Heisenberg Monte Carlo temperature scan with the model's ground state (12 spins and 2,132 couplings per cell, supercells of some thousands of spins): 33 s on 16 vCPUs (AMD EPYC).", "Together these used 75 vCPU-hours."]}}